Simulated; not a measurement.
{"formula": "Ba2PO3N", "space_group": "Pnma", "property": "band gap", "method": {"name": "HSE06, without phonons or spin–orbit coupling, but for the values that name the coupling", "program": "dft"}, "structure": {"cell": {"a": 7.567, "b": 5.771, "c": 10.287}, "sites": [["Ba", "4c", -0.0025, 0.25, 0.1956], ["Ba", "4c", 0.3413, 0.25, 0.9147], ["P", "4c", 0.2704, 0.25, 0.5778], ["O", "4c", 0.4785, 0.25, 0.5825], ["O", "8d", 0.2107, 0.0323, 0.6601], ["N", "4c", 0.1835, 0.25, 0.438]], "relaxed_in": "r²SCAN", "starting_structure": "a calculated one from the Open Quantum Materials Database"}, "values": {"band_gap_eV": 4.95, "gap_type": "direct", "valence_top_at": "Γ", "conduction_bottom_at": "Γ", "least_direct_gap_eV": 4.95, "band_gap_with_spin_orbit_eV": 4.95}, "ground_state": {"method": "r²SCAN", "program": "dft", "energy_above_hull_meV_per_atom": 0, "band_gap_eV": 4.1, "magnetic_order": "none"}, "notes_on_the_results": {"notes": ["Spin–orbit coupling doesn't change the gap in r²SCAN on this structure, and so is taken not to change HSE06's."], "on_the_method": {"known_error": "In our tests on crystals other than halides to which it gave 4 to 6 eV, HSE06 missed 14 measured band gaps by 0.4 eV on average, nearly always too narrow, and 28 edges of absorption by as much, either way."}}, "run_times": {"this_property": ["HSE06 single point with band energies (28 atoms, 18 k-points, bands at 4 k-points): 39 s on 16 vCPUs (AMD EPYC).", "r²SCAN+SOC single point with band energies (28 atoms, 24 k-points, with a search for the band edges over many further k-points): 33 s on 16 vCPUs (AMD EPYC).", "Together these used 19 vCPU-minutes.", "Of these, the runs added for a study of the band edges with spin–orbit coupling (methods run: r²SCAN+SOC) used 8.8 vCPU-minutes.", "A calculation may also rest on runs that weren't added for it."]}}